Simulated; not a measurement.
{"formula": "SrIr2Sn2", "space_group": "P4/nmm", "property": "Bader charges", "method": {"name": "r²SCAN, with Bader's analysis of the density", "program": "our DFT code", "known_error": "In our tests on over 100 crystals, our DFT code's and VASP's mean charges of an element differed by 0.01 e in the median, and by about 0.3 e at most, in perchlorates, where our DFT code's match a calculation with all the electrons."}, "notes": ["Sites are numbered by element in the order of the structure's list, and are given only where an element's atoms differ by 0.05 e or more.", "A Bader charge is not an oxidation state: in a salt it's usually smaller, and in an alloy it also counts how the atoms share the space.", "Our own script averages the atoms' charges, and gives any maximum of the density on a bond between two like atoms of a non-metal or metalloid to those atoms.", "Electrons between the atoms, as in an electride, count as an atom's unless the density has a maximum there.", "The values leave out spin–orbit coupling."], "caution": "The crystal's structure or ground state is in some doubt; see the notes after the results.", "structure": {"origin_choice": 2, "cell": {"a": 4.506, "c": 10.946}, "sites": [["Sr", "2c", 0.25, 0.25, 0.2436], ["Ir", "2a", 0.75, 0.25, 0], ["Ir", "2c", 0.25, 0.25, 0.6304], ["Sn", "2b", 0.75, 0.25, 0.5], ["Sn", "2c", 0.25, 0.25, 0.8725]], "relaxed_in": "r²SCAN", "starting_structure": "a calculated one from the Open Quantum Materials Database"}, "values": {"mean_charges_e": {"Sr": 1.44, "Ir": -1.25, "Sn": 0.53}, "charges_of_unlike_sites_e": {"Ir1": -1.01, "Ir2": -1.49, "Sn1": 0.57, "Sn2": 0.49}, "mean_basin_volumes_Å3": {"Sr": 18.4, "Ir": 26.3, "Sn": 20.0}}, "ground_state": {"method": "r²SCAN", "program": "our DFT code", "energy_above_hull_meV_per_atom": 0, "magnetic_order": "none"}, "notes_on_the_results": {"notes": ["The remaining notes are on the crystal's structure and ground state.", "Learned potentials relaxed some other structures of this formula and put them higher, and DFT didn't calculate them, so one may still be lower."]}, "run_times": {"this_property": ["Our DFT code, r²SCAN single point with Bader charges (10 atoms, 384 k-points): 27 s on 4 vCPUs (AMD EPYC)."]}}